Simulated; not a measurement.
{"formula": "SrCu3Rh4O12", "space_group": "Im-3", "property": "Bader charges", "method": {"name": "r²SCAN+U (U = 3 eV on Cu), with Bader's analysis of the density", "program": "our DFT code", "known_error": "In our tests on over 100 crystals, our DFT code's and VASP's mean charges of an element differed by 0.01 e in the median, and by about 0.3 e at most, in perchlorates, where our DFT code's match a calculation with all the electrons."}, "notes": ["A Bader charge is not an oxidation state: in a salt it's usually smaller, and in an alloy it also counts how the atoms share the space.", "Our own script averages the atoms' charges, and gives any maximum of the density on a bond between two like atoms of a non-metal or metalloid to those atoms.", "Electrons between the atoms, as in an electride, count as an atom's unless the density has a maximum there.", "The remaining notes are on the crystal's structure and ground state.", "r²SCAN+U can choose the wrong magnetic order, or give one to a crystal that really has none."], "caution": "The crystal's structure or ground state is in some doubt; see the notes after the results.", "values": {"mean_charges_e": {"Sr": 1.61, "Cu": 1.22, "Rh": 1.63, "O": -0.98}, "mean_basin_volumes_Å3": {"Sr": 14.0, "Cu": 9.5, "Rh": 10.7, "O": 10.2}}, "structure": {"cell": {"a": 7.462}, "sites": [["Sr", "2a", 0, 0, 0], ["Cu", "6b", 0, 0.5, 0.5], ["Rh", "8c", 0.25, 0.25, 0.25], ["O", "24g", 0, 0.1772, 0.3097]], "relaxed_in": "r²SCAN+U (U = 3 eV on Cu)", "starting_structure": "a calculated one from the Alexandria database"}, "ground_state": {"method": "r²SCAN+U", "program": "our DFT code", "energy_above_hull_meV_per_atom": 17, "magnetic_order": "ferromagnetic", "kind_of_order_is_decided_in_this_method": false}, "notes_on_the_results": {"notes": ["The remaining notes are on the crystal's structure and ground state.", "The magnetic order is undecided, since the lowest states are too close to rank with confidence.", "The Rh ions lie on a symmetry axis and, by a rough count from the net moment, may have their d level partly filled, and no run started from a Jahn–Teller distortion that alternates from ion to ion. So r²SCAN+U could have missed a gap that needs such a distortion, or an order of the orbitals or charges.", "The crystal comes out as a metal with its U, which suits insulators: a U favours moments, and an order of charges or orbitals that would open a gap can be missed.", "The ground state leaves out spin–orbit coupling, which is strong on Rh, and can change or remove the moments, and with them the order and any gap."]}, "run_times": {"this_property": ["Our DFT code, r²SCAN+U single point with Bader charges (20 atoms, 8×8×8 k-mesh, spin-polarised): 42 s on 16 vCPUs (Intel Xeon)."]}}